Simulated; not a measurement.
{"title": "First ligand exchange, on hydroxylated monoclinic ZrO₂(-111), with 2.3 terminal OH, 2.3 bridging OH and 2.3 H₂O per nm²: SiMe₃(NMe₂) binds at O–H and loses NMe₂ as HNMe₂", "sort": "first ligand exchange", "process": "Steps of this sort occur in an inhibitor's adsorption for area-selective deposition. These molecules and this surface are one of many combinations that were calculated for comparison, and need not be a working process.", "equation": "O–H* + SiMe₃(NMe₂) → O–SiMe₃* + HNMe₂", "notation": "A star marks what is bound to the surface. Me is methyl and NMe₂ is dimethylamido.", "surface": "hydroxylated monoclinic ZrO₂(-111), with 2.3 terminal OH, 2.3 bridging OH and 2.3 H₂O per nm²", "molecules": ["SiMe₃(NMe₂), (dimethylamino)trimethylsilane (DMATMS)", "HNMe₂, dimethylamine"], "series": [{"series": "on several surfaces: SiMe₃(NMe₂) binds at X–H and loses NMe₂ as HNMe₂", "what_changes": "the surface", "here": "hydroxylated monoclinic ZrO₂(-111), with 2.3 terminal OH, 2.3 bridging OH and 2.3 H₂O per nm²"}, {"series": "on hydroxylated monoclinic ZrO₂(-111), with 2.3 terminal OH, 2.3 bridging OH and 2.3 H₂O per nm²: a precursor of Si binds at O–H and loses NMe₂ as HNMe₂", "what_changes": "the rest of the precursor", "here": "SiMe₃(NMe₂)"}], "method": {"slab": "The slab was cut from the bulk crystal, with 3 trilayers, of which the lowest is held. Water was partly split on it, at places that were sought with the learned potential PET-MAD and ranked in r²SCAN+rVV10. Its back has the same ending, which is held too. The cell has r²SCAN+rVV10's own lattice constants. For this record DFT relaxed all but the 54 held atoms of the slab's 144 (Zr₃₆H₂₄O₈₄), in a periodic cell of 11.97 by 12.18 Å at 114° (1.33 nm²) that is 30 Å high. Any DFT that went into making the slab beforehand, as for its lattice constants, was done in our DFT code, another plane-wave PAW code.", "dft": "Plane-wave PAW DFT in VASP 6.6.1, with a cutoff of 500 eV, the Γ point alone, Gaussian smearing of 0.01 eV and a dipole correction. Each gas is one molecule in a box, at the same cutoff. The PAW datasets are VASP's C_GW_new, H_GW, N_GW_new, O_GW_new, Si and Zr_sv_GW, whose projectors are applied in real space on slabs. Structures were converged on r²SCAN+rVV10's own forces, to 0.03 eV/Å unless a doubt says otherwise, by our optimiser, in which a learned potential only chooses the next point. Each energy is then a single point from a fresh start, with its total moment held at a whole number. Where a closed shell on a slab had orbitals that polarise easily, or a narrow gap, a start with opposed moments was tried too, and a triplet if that won, if the gap was narrow or, in r²SCAN+rVV10, if one atom had filled and empty levels close together. A molecule with a small gap was tried at other total moments. Other methods began from r²SCAN+rVV10's moments, and on a slab kept an open shell's total. The lowest state is given, and that search can miss a lower one. The values in HSE06-D3(BJ), rev-vdW-DF2 and RPBE are such single points on r²SCAN+rVV10's structures, and not those methods' own minima or saddles. RPBE has no dispersion term, so can put a state that dispersion binds, as it does a large adsorbed molecule, far too high. Short launches in RPBE start each run, seed its spins, and print the charges of r²SCAN+rVV10's orbitals, which they then hold still. Their energies and forces, of which VASP can warn, aren't used.", "search": "Paths were searched with the potential PET-MAD (PET-MAD-S 1.6, learned from r²SCAN without spin), with D3(BJ) added. From 10 choices of reacting atoms it relaxed 224 poses with the bonds half made, tried to climb from 32 of them to saddles, and drove the bonds from 20 other starts, and found 14 paths, repeats included. The choices were of these sorts: at an OH₂ bonded to one Zr, with that group's own hydrogen; at an OH bonded to one Zr, with that group's own hydrogen; at an OH bonded to two Zr, with that group's own hydrogen; at an OH₂ bonded to one Zr, with the proton of a neighbour, an OH bonded to one Zr; at an OH bonded to two Zr, with the proton of a neighbour, an OH bonded to one Zr; at an OH bonded to one Zr, with the proton of a neighbour, an OH₂ bonded to one Zr; at an OH bonded to one Zr, with the proton of a neighbour, an OH bonded to two Zr. A second learned potential made 169 further searches for saddles and relaxed 200 poses of the adsorbed gas. 4 of the lowest paths were then tried in DFT. The record gives one that runs downhill from the gas if there is one, and otherwise the lowest, preferring those without side reactions. Each saddle has a negative curvature in DFT, and was followed down on both sides. A lower path, or another reaction altogether, may exist. Any barrier between the gas and the path's start wasn't searched for in DFT.", "zero_point_terms": "They are harmonic, from the vibrations of 11 atoms at and around the reacting bonds, with all the others held. Each is for r²SCAN+rVV10's own states, and needn't suit a method whose value is between others. None is given for a value whose free molecule isn't wholly among those atoms. DFT's are from central differences of 0.03 Å, which soften the turning of an X–H, so that a free H₂'s or HF's reads up to about 200i cm⁻¹. "}, "known_errors": ["This sort of step missed our check against measurements. Against 4 measured apparent activation energies, of silanes with silica's OH and of water with Al–CH₃, with zero-point terms added, r²SCAN+rVV10 was off by 0.27 eV on average (31% of their mean size), and too low in 2. On the same structures the error was 0.26 eV (30%) in HSE06-D3(BJ), 0.28 eV (33%) in rev-vdW-DF2, 0.48 eV (56%) in RPBE. Of 5 differences over 0.3 eV between those cases, r²SCAN+rVV10 had the right sign in 3, and was off by 0.45 eV (55%) on average. One reference was measured in supercritical CO₂, and one is our slope through two measured rates. No barrier of a metal precursor, or on a nitride, was checked. As a rough test of energies, one molecule's ligand exchanges in r²SCAN+rVV10 released this share of a whole cycle's measured heat, which includes the film's condensation: 72% for Al₂O₃. These checks, and any counts of repeated searches, are from calculations in our DFT code, another code. On our DFT code's structures for 81 cases, VASP's barriers and energies differed from that code's by a mean 0.016 eV in r²SCAN+rVV10 (1.4% of their mean size), by 0.009 eV or less in HSE06-D3(BJ) and RPBE (under 1%), and by 0.031 eV in rev-vdW-DF2 (3%). In the 38 quickest of 64 cases that were repeated whole, r²SCAN+rVV10's values differed by a median 0.013 eV (1%). But three of those searches ended with another path or site, and had values up to fourfold, or 1.5 eV, apart.", "In 97 random steps of this kind, searched with one potential, a second search with twice the tries found a path more than 0.1 eV lower, or one with no barrier, in 16, where barriers averaged 0.9 eV. Three slower ones hadn't ended, and neither search can find a mechanism that wasn't among its routes.", "In our DFT code, a finer k-mesh moved barriers and reaction energies by under 0.01 eV on average (under 1%), and by 0.17 eV at most.", "Energies are electronic ones, extrapolated to no smearing, with no zero-point, thermal or entropy terms and no spin–orbit coupling. They hold for this slab and coverage, and the slab's size wasn't varied for this case."], "reacting_bonds": {"site_and_mechanism": "at an OH₂ bonded to one Zr, with that group's own hydrogen", "bonds_to_form": ["H141–N159", "Si145–O135"], "bonds_to_break": ["O135–H141"], "bonds_free_to_break_or_stay": ["Si145–N159"]}, "outcome": "Two saddles were found on the path. The path's largest rise is from the path's end to the products apart.", "values": [{"quantity": "barrier", "definition": "The energy of saddle 1 less that of the adsorbed complex. It's the path's largest rise from a minimum to a later saddle. The path itself starts 0.07 eV above the latter, and no barrier between those two was calculated. In RPBE, another of the path's saddles or minima gives a larger value, which is the one given.", "eV": {"r²SCAN+rVV10": 0.54, "HSE06-D3(BJ)": 0.63, "rev-vdW-DF2": 0.52, "RPBE": 0.78}}, {"quantity": "saddle's energy from the gas", "definition": "The energy of saddle 1 less that of the reactants apart. It's negative where the saddle lies below the gas's level. In RPBE, another of the path's saddles or minima gives a larger value, which is the one given.", "eV": {"r²SCAN+rVV10": -0.28, "HSE06-D3(BJ)": -0.3, "rev-vdW-DF2": -0.18, "RPBE": 1.27}, "agreement": "The slab's 3 methods with dispersion agree on the sign, and span 0.12 eV, or 43% of r²SCAN+rVV10's value. RPBE, without dispersion, has the opposite sign to r²SCAN+rVV10."}, {"quantity": "reverse barrier", "definition": "The energy of saddle 1 less that of the path's end. It's the largest such rise on the way back from the path's end. In RPBE, another of the path's saddles or minima gives a larger value, which is the one given.", "eV": {"r²SCAN+rVV10": 1.08, "HSE06-D3(BJ)": 1.14, "rev-vdW-DF2": 0.95, "RPBE": 0.96}}, {"quantity": "largest rise", "definition": "Each method's own largest rise from one state to a later one, between the reactants and the products, among the states that it calculated. In r²SCAN+rVV10 it's from the path's end to the products apart.", "eV": {"r²SCAN+rVV10": 0.65, "HSE06-D3(BJ)": 0.63, "rev-vdW-DF2": 0.53, "RPBE": 1.27}, "agreement": "The slab's 3 methods with dispersion span 0.12 eV, or 18% of r²SCAN+rVV10's value."}, {"quantity": "adsorption energy", "definition": "The energy of the adsorbed complex less that of the reactants apart. It's negative where the gas binds, before it reacts. Only places near the reacting sites were searched.", "eV": {"r²SCAN+rVV10": -0.82, "HSE06-D3(BJ)": -0.93, "rev-vdW-DF2": -0.7, "RPBE": 0.49}, "agreement": "The slab's 3 methods with dispersion agree on the sign, and span 0.23 eV, or 28% of r²SCAN+rVV10's value. RPBE, without dispersion, has the opposite sign to r²SCAN+rVV10."}, {"quantity": "reaction energy", "definition": "The energy of the products apart less that of the reactants apart. It's negative where the step releases energy. The surface after was relaxed from this path's end, and may not be in its lowest form.", "eV": {"r²SCAN+rVV10": -0.71, "HSE06-D3(BJ)": -0.81, "rev-vdW-DF2": -0.6, "RPBE": -0.16}, "agreement": "The slab's 3 methods with dispersion agree on the sign, and span 0.21 eV, or 30% of r²SCAN+rVV10's value. RPBE, without dispersion, has the same sign as r²SCAN+rVV10."}, {"quantity": "reaction energy to the lowest product found", "definition": "The same equation's energy, to the lowest product of a separate search over sites and conformers, which a learned potential proposed and DFT relaxed. No path to that product was calculated. This case's series take this value. Its route or site, before it relaxed: at an OH bonded to one Zr, with that group's own hydrogen. In it O132 is bonded to Si145 and Zr104; Si145 is bonded to O132, C150, C146 and C154.", "eV": {"r²SCAN+rVV10": -0.92, "HSE06-D3(BJ)": -1.04, "rev-vdW-DF2": -0.78, "RPBE": -0.23}, "agreement": "The slab's 3 methods with dispersion agree on the sign, and span 0.26 eV, or 28% of r²SCAN+rVV10's value. RPBE, without dispersion, has the same sign as r²SCAN+rVV10."}, {"quantity": "reaction energy before anything leaves", "definition": "The energy of the path's end less that of the reactants apart.", "eV": {"r²SCAN+rVV10": -1.36, "HSE06-D3(BJ)": -1.44, "rev-vdW-DF2": -1.13, "RPBE": 0.31}, "agreement": "The slab's 3 methods with dispersion agree on the sign, and span 0.31 eV, or 23% of r²SCAN+rVV10's value. RPBE, without dispersion, has the opposite sign to r²SCAN+rVV10."}, {"quantity": "desorption energy of what leaves", "definition": "The energy of the products apart less that of the path's end. It includes the surface's relaxation afterwards, and no barrier to it was searched for.", "eV": {"r²SCAN+rVV10": 0.65, "HSE06-D3(BJ)": 0.63, "rev-vdW-DF2": 0.53, "RPBE": -0.47}, "agreement": "The slab's 3 methods with dispersion agree on the sign, and span 0.12 eV, or 18% of r²SCAN+rVV10's value. RPBE, without dispersion, has the opposite sign to r²SCAN+rVV10."}], "notes": ["No rate is given, since the barrier or the vibrations that were calculated don't support one.", "HSE06-D3(BJ)'s exact exchange is on VASP's coarser grid (PRECFOCK = Fast). "], "states": {"about": "All of these are r²SCAN+rVV10's, unless a key names another method. An atom's number is its place in the cell, and a bonded neighbour is any atom within about 1.3 times the sum of the covalent radii, which at a saddle can be a mere contact. Energies count from the surface before the step, with any arriving gas far away. An imaginary wavenumber is from DFT's curvature along a direction that the optimiser's model gave, so its size is roughly a lower limit. Stiff vibrations are the harmonic ones above 1300 cm⁻¹, of the atoms around the reacting bonds alone. A slab's gap and edges are those of the whole thin slab at its k-points, surface states and underside included, so they aren't the material's own. Where a molecule has no bound empty level, its LUMO is a state of its box. The dipole is the whole cell's, and is positive where its positive end is on top. Bader's charges are from VASP's smooth valence density, in basins that critic2 found, and in tests lay up to 0.23 e from those of our DFT code (about 6% of Si's, and 10% of H's). ", "in_order": [{"state": "the surface before the step", "is": "a minimum", "lengths_Å": {"O135–H141": 0.97}, "stiff_vibrations_per_cm": [1654, 2914, 3721], "bonded_neighbours_Å": {"O135": "H141 0.97, H136 1.01, Zr114 2.32", "H141": "O135 0.97"}, "bader_charges_e": {"O135": -1.34, "H141": 0.67}, "gap_eV": {"r²SCAN+rVV10": 4.48, "HSE06-D3(BJ)": 5.58}, "band_edges_from_the_vacuum_eV": {"r²SCAN+rVV10": {"highest_filled": -6.65, "lowest_empty": -2.17}, "HSE06-D3(BJ)": {"highest_filled": -7.37, "lowest_empty": -1.79}}, "dipole_e_Å": -0.01}, {"state": "the arriving gas", "is": "a molecule of SiC₅H₁₅N", "lengths_Å": {"Si145–N159": 1.73}, "bonded_neighbours_Å": {"Si145": "N159 1.73, C146 1.87, C150 1.87, C154 1.88", "N159": "C158 1.45, C160 1.45, Si145 1.73"}, "bader_charges_e": {"Si145": 2.87, "N159": -1.52}, "homo_lumo_gap_eV": {"r²SCAN+rVV10": 4.74, "HSE06-D3(BJ)": 5.12}}, {"state": "the adsorbed complex", "is": "a minimum off the path, the lowest that was found with the gas whole, which may lie at another site", "energy_eV": -0.82, "lengths_Å": {"Si145–N159": 1.76, "N159–H127": 1.7, "H153–Zr116": 2.68}, "stiff_vibrations_per_cm": [1638, 2824, 3694], "bonded_neighbours_Å": {"Zr116": "O92 2.00, O109 2.08, O124 2.14, O95 2.16, O119 2.19, O122 2.21", "H127": "O124 1.01", "Si145": "N159 1.76, C146 1.86, C154 1.87, C150 1.87", "H153": "C150 1.10", "N159": "C158 1.46, C160 1.46, Si145 1.76"}, "bader_charges_e": {"Zr116": 2.68, "H127": 0.66, "Si145": 2.85, "H153": -0.03, "N159": -1.51, "sum over the atoms from the gas": 0.07}, "gap_eV": {"r²SCAN+rVV10": 3.88, "HSE06-D3(BJ)": 4.91}, "dipole_e_Å": 0.41}, {"state": "the path's start", "is": "a minimum", "energy_eV": -0.75, "lengths_Å": {"H141–N159": 1.72, "Si145–O135": 3.37, "O135–H141": 1.01, "Si145–N159": 1.77}}, {"state": "saddle 1", "is": "a saddle", "energy_eV": -0.28, "lengths_Å": {"H141–N159": 1.03, "Si145–O135": 2.44, "O135–H141": 1.89, "Si145–N159": 1.9}, "angles_deg": {"O135–H141–N159": 116, "Si145–N159–H141": 103, "H141–O135–Si145": 65, "N159–Si145–O135": 70}, "stiff_vibrations_per_cm": [1448, 3218, 3479], "bonded_neighbours_Å": {"O135": "H136 0.98, Zr114 2.10", "H141": "N159 1.03", "Si145": "C146 1.86, C150 1.86, C154 1.89, N159 1.90", "N159": "H141 1.03, C158 1.48, C160 1.49, Si145 1.90"}, "bader_charges_e": {"O135": -1.35, "H141": 0.55, "Si145": 2.82, "N159": -1.4}, "gap_eV": {"r²SCAN+rVV10": 4.39, "HSE06-D3(BJ)": 5.52}, "dipole_e_Å": 0.59}, {"state": "intermediate 1", "is": "a minimum", "energy_eV": -0.42, "lengths_Å": {"H141–N159": 1.02, "Si145–O135": 1.88, "O135–H141": 2.19, "Si145–N159": 1.99}}, {"state": "saddle 2", "is": "a saddle", "energy_eV": -0.38, "lengths_Å": {"H141–N159": 1.02, "Si145–O135": 1.82, "O135–H141": 2.17, "Si145–N159": 2.08}, "angles_deg": {"O135–H141–N159": 93, "Si145–N159–H141": 103, "H141–O135–Si145": 78, "N159–Si145–O135": 77}, "stiff_vibrations_per_cm": [1473, 3227, 3380], "bonded_neighbours_Å": {"O135": "H136 0.99, Si145 1.82, Zr114 2.24", "H141": "N159 1.02", "Si145": "O135 1.82, C146 1.88, C150 1.91, C154 1.93, N159 2.08", "N159": "H141 1.02, C158 1.47, C160 1.48, Si145 2.08"}, "bader_charges_e": {"O135": -1.47, "H141": 0.5, "Si145": 2.89, "N159": -1.29}, "gap_eV": {"r²SCAN+rVV10": 3.96, "HSE06-D3(BJ)": 4.93}, "dipole_e_Å": 0.2}, {"state": "the path's end", "is": "a minimum", "energy_eV": -1.36, "lengths_Å": {"H141–N159": 1.02, "Si145–O135": 1.68, "O135–H141": 2.67, "Si145–N159": 3.94}, "stiff_vibrations_per_cm": [1332, 1481, 2783, 3416], "bonded_neighbours_Å": {"O135": "H136 1.02, Si145 1.68, Zr114 2.41", "H141": "N159 1.02", "Si145": "O135 1.68, C146 1.85, C154 1.87, C150 1.88", "N159": "H141 1.02, C158 1.44, C160 1.46"}, "bader_charges_e": {"O135": -1.51, "H141": 0.45, "Si145": 2.9, "N159": -1.18}, "gap_eV": {"r²SCAN+rVV10": 3.72, "HSE06-D3(BJ)": 4.8}, "dipole_e_Å": 0.23}, {"state": "the surface after the step", "is": "a minimum", "lengths_Å": {"Si145–O135": 1.68}, "stiff_vibrations_per_cm": [1362, 2723], "bonded_neighbours_Å": {"O135": "H136 1.02, Si145 1.68, Zr114 2.34", "Si145": "O135 1.68, C146 1.85, C154 1.86, C150 1.87"}, "bader_charges_e": {"O135": -1.5, "Si145": 2.9}, "gap_eV": {"r²SCAN+rVV10": 4.47, "HSE06-D3(BJ)": 5.58}, "band_edges_from_the_vacuum_eV": {"r²SCAN+rVV10": {"highest_filled": -6.38, "lowest_empty": -1.91}, "HSE06-D3(BJ)": {"highest_filled": -7.1, "lowest_empty": -1.53}}, "dipole_e_Å": 0.18}, {"state": "the leaving gas", "is": "a molecule of C₂H₇N", "lengths_Å": {"H141–N159": 1.01}, "stiff_vibrations_per_cm": [1474, 3487], "bonded_neighbours_Å": {"H141": "N159 1.01", "N159": "H141 1.01, C160 1.45, C158 1.45"}, "bader_charges_e": {"H141": 0.39, "N159": -1.14}, "homo_lumo_gap_eV": {"r²SCAN+rVV10": 5.13, "HSE06-D3(BJ)": 5.61}}]}, "structures": {"about": "Positions in Å of the reacting groups and the atoms that hold them, with the vacuum along +z. The slab is periodic in its plane, so two bonded atoms may be printed a cell apart. The minima and saddles are r²SCAN+rVV10's.", "the path's start": "Zr114 -1.13 7.01 15.07; O135 -0.53 6.79 17.23; H136 0.33 6.28 17.28; H141 -0.50 7.54 17.89; Si145 -1.26 7.49 20.44; C146 -2.93 7.10 19.71; H147 -2.82 6.60 18.74; H148 -3.47 6.42 20.37; H149 -3.55 7.98 19.57; C150 -0.26 5.92 20.65; H151 -0.84 5.20 21.22; H152 0.67 6.09 21.19; H153 -0.02 5.47 19.69; C154 -1.45 8.36 22.08; H155 -0.49 8.65 22.50; H156 -1.94 7.70 22.82; H157 -2.06 9.26 21.99; C158 -0.97 9.87 19.14; N159 -0.40 8.53 19.30; C160 1.06 8.61 19.41; H161 -2.06 9.82 19.10; H162 -0.61 10.31 18.20; H163 -0.69 10.54 19.96; H164 1.49 7.61 19.44; H165 1.39 9.16 20.30; H166 1.46 9.12 18.52", "saddle 1": "Zr114 -1.12 7.01 15.16; O135 -0.58 6.82 17.18; H136 0.22 6.27 17.21; H141 -0.30 8.61 17.72; Si145 -1.08 7.30 19.52; C146 -2.79 6.98 18.88; H147 -2.79 6.13 18.20; H148 -3.47 6.80 19.72; H149 -3.19 7.84 18.32; C150 0.03 5.84 19.88; H151 -0.58 5.14 20.46; H152 0.86 6.13 20.52; H153 0.42 5.32 19.00; C154 -1.34 8.04 21.24; H155 -0.42 8.41 21.72; H156 -1.73 7.25 21.89; H157 -2.08 8.85 21.26; C158 -0.62 10.12 19.12; N159 -0.16 8.77 18.73; C160 1.31 8.63 18.95; H161 -1.70 10.19 19.00; H162 -0.13 10.86 18.48; H163 -0.37 10.32 20.16; H164 1.64 7.70 18.48; H165 1.52 8.62 20.02; H166 1.82 9.47 18.47", "saddle 2": "Zr114 -1.12 7.01 15.10; O135 -0.51 6.75 17.24; H136 0.28 6.15 17.22; H141 -0.11 8.86 17.61; Si145 -1.13 6.97 18.94; C146 -2.91 7.32 18.44; H147 -3.44 6.36 18.48; H148 -3.43 8.02 19.10; H149 -2.98 7.69 17.41; C150 -0.74 5.13 19.25; H151 -1.16 4.77 20.19; H152 0.34 4.96 19.30; H153 -1.11 4.51 18.43; C154 -1.18 7.43 20.81; H155 -0.23 7.28 21.33; H156 -1.89 6.74 21.27; H157 -1.54 8.44 21.04; C158 -0.46 9.98 19.26; N159 -0.05 8.72 18.62; C160 1.38 8.45 18.89; H161 -1.54 10.12 19.16; H162 0.06 10.82 18.79; H163 -0.21 9.96 20.32; H164 1.70 7.59 18.29; H165 1.51 8.23 19.95; H166 1.99 9.32 18.61", "the path's end": "Zr114 -1.13 6.99 15.06; O135 -0.55 6.56 17.36; H136 0.39 6.18 17.25; H141 -1.00 9.17 17.69; Si145 -1.27 5.77 18.66; C146 -2.76 6.73 19.19; H147 -3.20 6.27 20.08; H148 -2.54 7.78 19.41; H149 -3.53 6.71 18.40; C150 -1.85 4.02 18.29; H151 -2.11 3.53 19.24; H152 -1.07 3.38 17.85; H153 -2.75 4.01 17.67; C154 0.03 5.60 19.98; H155 0.81 4.91 19.64; H156 -0.40 5.18 20.90; H157 0.52 6.54 20.24; C158 -1.45 11.09 18.13; N159 -1.31 9.70 18.50; C160 -0.33 9.54 19.57; H161 -2.23 11.21 17.37; H162 -0.51 11.57 17.78; H163 -1.77 11.69 18.98; H164 -0.22 8.48 19.81; H165 -0.69 10.05 20.47; H166 0.66 9.95 19.32"}, "run_times": ["search for the step's paths with the learned potential PET-MAD and D3(BJ) (166 atoms): 8,437 s on 16 vCPUs (AMD EPYC).", "first guesses at the step's saddles with the learned potential PET-MAD and D3(BJ) (166 atoms): 686 s on 16 vCPUs (AMD EPYC).", "searches for saddles and their ends with a learned potential, and not DFT, 3 runs (166 atoms): 34 to 291 s each on one shared H100.", "turning groups about their bonds, with no energies: 4 s on 4 vCPUs (AMD EPYC).", "relaxations with a learned potential, and not DFT, 2 runs (156 to 166 atoms): 27 to 56 s each on one shared H100.", "checks of the proposed structures with the learned potential PET-MAD and D3(BJ), 2 runs (166 atoms): 88 to 294 s each on 8 vCPUs (AMD EPYC).", "r²SCAN+rVV10 relaxation in VASP, with the learned potential PET-MAD choosing the steps, 10 runs (144 to 166 atoms): 733 to 1,267 s each on 32 vCPUs (AMD EPYC, Intel Xeon).", "r²SCAN+rVV10 single point in VASP, after a rough start in RPBE, 15 runs (144 to 166 atoms): 398 to 974 s each on 32 vCPUs (AMD EPYC, Intel Xeon).", "r²SCAN+rVV10 relaxation of a molecule in VASP, with the learned potential PET-MAD choosing the steps, 3 runs (10 to 22 atoms): 166 to 1,838 s each on 8 vCPUs (AMD EPYC).", "r²SCAN+rVV10 single point of a molecule in VASP, after a rough start in RPBE, 3 runs (10 to 22 atoms): 159 to 244 s each on 8 vCPUs (AMD EPYC).", "r²SCAN+rVV10 search for saddles and their ends in VASP, with the learned potential PET-MAD choosing the steps, 2 runs (166 atoms): 10,932 to 16,786 s each on 32 vCPUs (AMD EPYC).", "search for the lowest product with the learned potential PET-MAD and D3(BJ) (166 atoms): 955 s on 16 vCPUs (AMD EPYC).", "rev-vdW-DF2 single point in VASP, after a rough start in RPBE, 7 runs (144 to 166 atoms): 435 to 574 s each on 16 vCPUs (AMD EPYC, Intel Xeon).", "RPBE single point in VASP, after a rough start in RPBE, 7 runs (144 to 166 atoms): 407 to 551 s each on 16 vCPUs (AMD EPYC, Intel Xeon).", "HSE06-D3(BJ) single point in VASP, after a rough start in RPBE, 7 runs (144 to 166 atoms): 1,233 to 1,845 s each on 32 vCPUs (AMD EPYC, Intel Xeon).", "rev-vdW-DF2 single point of a molecule in VASP, after a rough start in RPBE, 2 runs (10 to 22 atoms): 66 to 774 s each on 8 vCPUs (AMD EPYC).", "RPBE single point of a molecule in VASP, after a rough start in RPBE, 2 runs (10 to 22 atoms): 33 to 470 s each on 8 vCPUs (AMD EPYC).", "HSE06-D3(BJ) single point of a molecule in VASP, after a rough start in RPBE, 2 runs (10 to 22 atoms): 47 to 211 s each on 8 vCPUs (AMD EPYC).", "r²SCAN+rVV10 force constants by finite differences in VASP, 6 runs (144 to 166 atoms): 2,903 to 17,470 s each on 32 vCPUs (AMD EPYC, Intel Xeon).", "r²SCAN+rVV10 force constants by finite differences in VASP, 2 runs (10 to 22 atoms): 1,326 to 4,132 s each on 8 vCPUs (AMD EPYC)."]}